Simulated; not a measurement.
{"formula": "Pd4Au3In4", "space_group": "Immm", "property": "optical response and colour of a metal", "method": {"name": "r²SCAN", "program": "dft", "known_error": "In our tests on 21 metals, its reflectance near 633 nm missed the measured one by 4 percentage points in the median, but by 19 to 28 in copper, TiN and AuAl₂, and in an earlier test by 38 in VN."}, "notes": ["The spectrum is that of independent particles, without local fields or spin–orbit coupling. The free electrons' damping isn't calculated, but taken as 0.1 eV. The transitions between bands are smeared by 0.1 eV, and their lifetimes, which would smooth peaks and dips, are left out.", "A reflectance is a flat surface's at normal incidence, and the colour is that of its mirror reflection in daylight. They and ε are means over polarisations. The film is free-standing and has that mean ε, and the sunlight is AM1.5G. The sphere is far smaller than the wavelength, and a value for a range is a mean over photon energy.", "r²SCAN puts the filled d bands of Au too high, so any transitions from them begin too low, in a true metal by some tenths of an eV.", "The lowest plasmon is taken as the first energy at which ε₁ rises through zero with an ε₂ under 2, or under 5 if that zero is sharp."], "values": {"unscreened_plasma_energy_of_free_electrons_eV": 5.38, "least_unscreened_plasma_energy_over_polarisations_eV": 4.85, "polarisation_of_plasmon_and_onset": "along b", "lowest_plasmon_eV": null, "interband_onset_eV": null, "reflectance_percent": {"450 nm": 52, "550 nm": 62, "633 nm": 67, "650 nm": 68}, "permittivity_at_633_nm": {"ε1": -11, "ε2": 14}, "interband_ε2": {"0.5 eV": 87, "0.75 eV": 61, "1 eV": 46, "1.25 eV": 29, "1.5 eV": 21, "2 eV": 14, "3 eV": 8.6, "5 eV": 5.9}, "plasmonic_quality_−ε1/ε2_at_633_nm": 0.75, "colour_CIELAB": {"L*": 83, "a*": 0, "b*": 10, "C*": 10}, "sunlight_absorbed_by_an_opaque_piece_percent": 31, "daylight_through_a_10_nm_film_percent": 32, "width_of_hyperbolic_range_eV": 0.0, "absorption_of_a_small_sphere_in_water_um2_per_um3": {"400 to 700 nm": 23, "700 to 1350 nm": 3.8}, "mean_interband_ε2_from_800_to_2500_nm": 46}, "structure": {"cell": {"a": 3.588, "b": 4.38, "c": 25.648}, "sites": [["Pd", "4i", 0, 0, 0.0878], ["Pd", "4i", 0, 0, 0.2515], ["Au", "2b", 0, 0.5, 0.5], ["Au", "4j", 0.5, 0, 0.3382], ["In", "4i", 0, 0, 0.4321], ["In", "4j", 0.5, 0, 0.1732]], "relaxed_in": "r²SCAN", "starting_structure": "a calculated one from the Alexandria database"}, "ground_state": {"method": "r²SCAN", "program": "dft", "energy_above_hull_meV_per_atom": 48, "magnetic_order": "none"}, "notes_on_the_results": {"notes": ["The free electrons' plasma energy is 5.38 eV (4.9 along a, 6.1 along b and 5.1 along c). The plasmon is given for light polarised along b, where the crystal conducts best. That polarisation's ε₁ first rises through zero at 10.15 eV, but with an ε₂ of 2.0 that is too damped to count as a plasmon. With such a loss a zero counts only if its width is under a fifth of its energy, and this one's width is 8.90 eV. That polarisation has no plasmon up to 24 eV.", "For light polarised along b, the ε₂ of the transitions between bands is already over 1 at 0.3 eV, the lowest energy that is looked at, so no onset is given.", "At 633 nm, depending on the polarisation, it reflects 64% along a, 64% along b and 73% along c, a contrast of 8 points by the unrounded values.", "The absorption of a small sphere of it in water has no strong, clear peak between 0.5 and 5 eV, but rises to 74 μm² per μm³ by 5 eV. The sphere's plasmon needs ε₁ near −3.5 and a small ε₂."]}, "run_times": {"this_property": ["r²SCAN single point with independent-particle optics (11 atoms, 288 k-points, 172 bands, k·p interpolation between the k-points): 4.5 min on 4 vCPUs (Intel Xeon)."]}}